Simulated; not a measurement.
{"series": "The resistivity of foreign atoms on the Al site of Al3Y", "what_changes": "the foreign element", "about": "These values are gathered from the members' own records, and the series may have further members that aren't given here. A pair of members is compared in the methods that have both. The methods disagree on it if two put it in opposite orders, each by more than any stated margin, and it's otherwise too close to tell if one is within that margin. Signs are counted likewise. A percentage is null where the mean size is within the margin. Agreement between methods doesn't show that they're right.", "quantities": [{"quantity": "the added resistivity in the dilute limit, in µΩ·cm per at.%, as a mean over directions", "methods_and_checks": ["The cold residual resistivity of a lone relaxed defect, by plane-wave PAW DFT, with no spin–orbit coupling. This method passed its lab check on elemental metals. The main method differed from the measured residual resistivities of 67 solutes and vacancies, in 12 elemental metals, by 30% on average, where our limit for passing is 35%. The 6 vacancies were off by a factor of 1.6 on average (5 too high), and the 12 solutes in cobalt by a factor of 1.6 on average (11 too low). The worst was a magnetic solute, too low by a factor of 4.9 in r²SCAN, but within a quarter in three other functionals. The main method differed from 6 less certain values, among them Ru's only two, by a factor of 2.3 on average. We found no measurement for Rh, Ir or a compound."], "members": [{"member": "C beside a vacancy on the Al site", "note": "In r²SCAN it lies 0.2 eV above two separate defects, C between the sites and a vacancy on the Al site, so it's probably only metastable against parting into those. Another form lies within 0.04 eV, and may be the real one.", "r²SCAN": 34.7, "PBEsol": 33.6, "RPBE": 34.8, "LAK": 34.8}, {"member": "N in a hole 2.8 Å from a vacancy on the Al site", "r²SCAN": 61.7, "PBEsol": 61.3, "RPBE": 61.8, "LAK": 59.8}, {"member": "O in a hole 2.4 Å from a vacancy on the Al site", "r²SCAN": 64.0, "PBEsol": 63.4, "RPBE": 64.4, "LAK": 62.0}, {"member": "Cl", "r²SCAN": 54.0, "PBEsol": 52.7, "RPBE": 54.8, "LAK": 53.3}], "agreement": {"margin": 0.1, "all methods": {"on_each_member's_sign": {"agree": 4, "disagree": 0}, "on_each_pair's_order": {"agree": 6, "disagree": 0}}, "PBEsol against r²SCAN": {"on_each_member's_sign": {"agree": 4, "disagree": 0}, "on_each_pair's_order": {"agree": 6, "disagree": 0}, "mean_difference": -0.85, "mean_absolute_difference_as_percent_of_the_mean_size": 1.6, "mean_absolute_difference_in_changes_between_members_as_percent_of_their_mean_size": 3.3}, "RPBE against r²SCAN": {"on_each_member's_sign": {"agree": 4, "disagree": 0}, "on_each_pair's_order": {"agree": 6, "disagree": 0}, "mean_difference": 0.35, "mean_absolute_difference_as_percent_of_the_mean_size": 0.7, "mean_absolute_difference_in_changes_between_members_as_percent_of_their_mean_size": 2.5}, "LAK against r²SCAN": {"on_each_member's_sign": {"agree": 4, "disagree": 0}, "on_each_pair's_order": {"agree": 6, "disagree": 0}, "mean_difference": -1.13, "mean_absolute_difference_as_percent_of_the_mean_size": 2.2, "mean_absolute_difference_in_changes_between_members_as_percent_of_their_mean_size": 7.8}}}]}